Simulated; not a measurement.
{"formula": "Ca3Pd4Si2", "space_group": "C2/m", "property": "orbital make-up of the electronic states", "method": {"name": "r²SCAN, with Löwdin's projections of the states", "program": "our DFT code", "known_error": "In our tests on 61 crystals, our DFT code and VASP agreed within 0.05 eV on a centre and 1 point on a share nine times in ten, but another choice of orbitals often changes a share by 10 to 60% of itself, and typically moves a centre by 0.1 eV, or by 0.3 for an early metal's d and 0.7 for a metal's p."}, "notes": ["Our DFT code projects the states on free atoms' orbitals, made orthogonal by Löwdin's method, and our own script averages over energy, so counts and shares are approximate.", "A shell's centre is the mean energy of the middle 80% of its filled states, over all its element's atoms, and its marks are the means around their 10% and 90% points. Its count includes its share of the bonds, so a formally empty shell has one too.", "Energies are from the Fermi level, and states are counted down to −12 eV, or −17 for Si 3p. A shell may have gaps between its marks, so its centre is a mean and needn't be a level. Weight in a distant band can pull a mark far out, and the centre too.", "Densities of states are of both spins, and are converged to about 5%, except beside narrow peaks and in dips. Those at the Fermi level are averaged over about 0.1 eV, so beside a steep edge they take in its tail.", "The rest of the states lies in shells that aren't named, such as most elements' outer s, or in no orbital, as between the atoms. Most metals' empty p shells aren't projected on, so their neighbours' counts and shares take in part of that weight.", "The empty d shell of Ca is projected on for the shares, and not for the counts.", "The d shell of Ca is wide enough to take in part of the neighbours' states, so its weight at the Fermi level can be too high."], "structure": {"cell": {"a": 10.476, "b": 4.181, "c": 8.507, "beta": 101.56}, "sites": [["Ca", "2a", 0, 0, 0], ["Ca", "4i", 0.3825, 0, 0.6151], ["Pd", "4i", 0.0977, 0, 0.6404], ["Pd", "4i", 0.278, 0, 0.9148], ["Si", "4i", 0.3158, 0, 0.2156]], "relaxed_in": "r²SCAN", "starting_structure": "a calculated one from the Alexandria database"}, "values": {"filled_shells": {"Pd 4d": {"electrons_per_atom": 9.4, "centre_eV": -3.51, "lower_mark_eV": -5.2, "upper_mark_eV": -2.2}, "Si 3p": {"electrons_per_atom": 3.3, "centre_eV": -3.15, "lower_mark_eV": -5.6, "upper_mark_eV": -0.5}}, "states_at_the_fermi_level_per_eV_per_atom": 0.38, "mean_states_per_eV_per_atom_in_ranges_from_the_fermi_level": {"−1.5 to 0 eV": 0.4, "−0.3 to 0 eV": 0.42, "0 to 0.3 eV": 0.46, "0 to 1.5 eV": 0.5}, "shares_at_the_fermi_level_percent": {"Si 3p": 32, "Pd 4d": 24, "Ca 3d": 23, "the rest": 22}, "states_at_the_fermi_level_per_eV_per_atom_of_its_element": {"Ca 3d": 0.26, "Pd 4d": 0.2, "Si 3p": 0.54}}, "ground_state": {"method": "r²SCAN", "program": "our DFT code", "energy_above_hull_meV_per_atom": 63, "magnetic_order": "none"}, "notes_on_the_results": {"notes": ["Within 1.5 eV of the Fermi level the density of states, per eV and atom and averaged over about 0.1 eV, is highest (0.68) at +1.45 eV. Within 1.5 eV of the Fermi level it is lowest (0.32) at −0.90 eV."]}, "run_times": {"this_property": ["Our DFT code, r²SCAN single point with density of states, 2 runs (9 atoms, 405 k-points, 2,312-point k-mesh for the density of states): 39 to 42 s each on 16 vCPUs (AMD EPYC).", "Of these, the runs added for the analysis of the shells (methods run: r²SCAN) used 10 vCPU-minutes.", "Of these, the runs added for the analysis of the Fermi level (methods run: r²SCAN) used 11 vCPU-minutes.", "A calculation may also rest on runs that weren't added for it."]}}